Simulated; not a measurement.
{"formula": "Zr6AlSn2", "space_group": "P-62m", "property": "Mössbauer parameters", "of": {"nucleus": "119Sn"}, "method": {"name": "r²SCAN", "program": "dft", "known_error": "In our tests its isomer shifts missed 27 measured ones by 0.12 mm/s on average, and its splittings were typically a quarter off, and too large for tin(II)."}, "notes": ["The parameters are for atoms at rest. Velocities are for the γ ray of 23.87 keV. The splitting has the sign of eQVzz, for the excited level's tabulated quadrupole moment Q of −132 mb (Stone, IAEA, INDC(NDS)-0833, 2021).", "The isomer shift is against CaSnO₃ or SnO₂, from the density at the nucleus by a straight line that is fitted to the measured shifts of 27 sites. How well it ranks similar crystals hasn't been tested.", "Spin–orbit coupling is left out, which can move the gradients at and beside Sn. In our tests it moved some heavy elements' by next to nothing, and Bi's in Bi₂Se₃ by over half."], "values": {"sites": {"Sn": {"isomer_shift_mm_per_s": 1.71, "quadrupole_splitting_mm_per_s": -0.96, "Vzz_1e21_V_per_m2": 11.6, "asymmetry": 0, "Vzz_axis": "along c"}}}, "structure": {"cell": {"a": 7.76, "c": 3.886}, "sites": [["Zr", "3f", 0.3978, 0, 0], ["Zr", "3g", 0.7513, 0, 0.5], ["Al", "1a", 0, 0, 0], ["Sn", "2d", "1/3", "2/3", 0.5]], "relaxed_in": "r²SCAN", "starting_structure": "a calculated one from the Alexandria database"}, "ground_state": {"method": "r²SCAN", "program": "dft", "energy_above_hull_meV_per_atom": 30, "magnetic_order": "none"}, "notes_on_the_results": {"notes": ["By Löwdin's projections, Sn's valence shell holds 1.35 s and 3.23 p electrons, of which the p orbital along the axis of Vzz holds 0.99 electrons, and the two across it 1.12 each on average. These counts move charge from anions to cations, so they compare only between sites with like neighbours, and to about 0.03 electron. In our tests an imbalance of under 0.2 electron followed the gradient poorly. In a few test crystals an s electron was worth about +3.6 mm/s of shift, and a p electron −0.4."]}, "run_times": {"this_property": ["r²SCAN single point with electric field gradients (9 atoms, 2,541 k-points): 16 s on 16 vCPUs (AMD EPYC).", "r²SCAN single point with electric field gradients (9 atoms, 1,024 k-points): 26 s on 4 vCPUs (AMD EPYC).", "r²SCAN single point (9 atoms, 637 k-points): 29 s on 4 vCPUs (AMD EPYC).", "Together these used 7.9 vCPU-minutes."]}}